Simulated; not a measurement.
{"material": "amorphous SiO₂/largely crystalline HfO₂ with an oxide layer of 75% V and 25% Ta", "family": "dipole layers between amorphous silica and largely crystalline hafnia", "design": {"dopant": "Ta", "codopant": "V", "share": 75}, "added_cations_1e14_per_cm2": {"Ta": 1.81, "V": 5.44}, "method": "Learned potentials made this structure. NEP89 quenched the two films, and PET-MAD relaxed them, and then, with every mass set to 25 u, melted the middle of the stack at 5000 K, held it at 3200 K for 4.5 ps, cooled it to 1400 K in 9 ps and then to 100 K, and relaxed it. r²SCAN at 500 eV (PAW, Γ point, dipole correction) then relaxed it for up to 12 steps, towards 0.12 eV/Å. Atoms tagged 0 stayed where the potentials put them, and those tagged 2 moved as one body. The undoped stacks' and crystalline oxides' values were calculated beforehand in the DFT code, with the same PAW files. A threshold shift is the vacuum step of a blank, which is the same stack with a layer of HfO₂, less this stack's.", "check_against_measurements": "This method missed its check: for six elements, differences between mean shifts were 0.32 V off, where 0.25 was allowed and predicting no change gives 0.44. That supports a large change's direction, and not its size. The other quantities are unchecked. No measured shift was compared for V.", "limits": "There is no silicon channel, gate metal or fixed charge, and the layer was put at the interface by hand. The potentials have no explicit long-range electrostatics. PET-MAD's energies favour large dipoles more than r²SCAN's do, so it probably exaggerates differences between layers. The slab's free faces can set its gap. The melt's height is fixed by an assumed volume for each oxide, which the added thickness mostly repeats.", "note": "This is one small glass. Its step scatters from glass to glass by 0.6 to 1.2 V, depending on the layer, so only the mean of many is a prediction. A state's shares are as the DFT code divides it among the atoms, and another division would give other shares.", "zero_of_the_shifts": "The blank only adds HfO₂ to HfO₂, which should shift nothing, yet its vacuum step lies 0.26 ± 0.05 V from that of the stack with no layer, for an unknown cause. So the zero of these shifts is unsure by about that much, and those from the blank were mostly more negative than the measured ones.", "threshold_shift_of_all_cells_V": {"mean": -0.383, "standard_error": 0.068, "cells": 124, "mean_from_the_stack_with_no_layer": -0.123}, "r2SCAN": {"vacuum_step_hafnia_less_silica_eV": -2.083, "slab_gap_eV": 2.31, "highest_filled_state_shares": {"O": 0.94, "Si": 0.0, "Hf": 0.03, "V": 0.01, "Ta": 0.01}, "lowest_empty_state_shares": {"O": 0.28, "Si": 0.0, "Hf": 0.02, "V": 0.7, "Ta": 0.0}, "threshold_shift_V": 0.387, "largest_force_left_eV_per_angstrom": 0.093, "dopants": {"Ta": {"effective_coordination_number": 4.52, "oxygen_bond_angstrom": 1.907, "share_of_its_oxygens_on_Si": 0.22, "share_of_its_oxygens_on_Hf": 0.67}, "V": {"effective_coordination_number": 3.93, "oxygen_bond_angstrom": 1.744, "share_of_its_oxygens_on_Si": 0.04, "share_of_its_oxygens_on_Hf": 0.78}}, "Si_O_Si_bridges": 45, "oxygens_on_one_Si": 6, "O_O_bonds": 0}, "structure_from_the_learned_potentials": {"cell_angstrom": [10.5, 10.5, 30.0], "elements": "O O O O O Si Si O O O O O O O Si O O Si O O O Si Si Si Si O O Si O O O Si O Si O O O O O O O Si O O O Si O Si O O Si Si O O Si O Si O O Si Si O O O Si O Si O O Si O Si O O O O Hf Hf O Hf Hf O O O O O O O O Hf O O Hf Hf O Hf O Hf Hf O O O Hf O Hf Hf O Hf O Hf O O O O Hf O Hf Hf O Hf O Hf O Hf O O O O O O O O O O O O O O O Hf Hf Hf O O O V O O O O Ta O O O O Ta V O O V O O O V O O O O O V O V", "tags": "0001000011000001111000010111010011111001001001101011111011010011100111102112122122111112222121222111112112221121221212221112111222121122212121121111111111111111111111111111", "positions_angstrom": [[8.595, 2.858, 5.26], [7.49, 2.323, 7.571], [4.572, 2.184, 7.855], [4.295, 6.702, 11.774], [8.938, 7.068, 8.512], [7.246, 3.088, 6.162], [4.482, 1.883, 6.266], [7.182, 4.684, 6.444], [7.686, 3.102, 11.638], [5.257, 10.405, 9.15], [0.291, 10.341, 7.925], [3.583, 8.041, 5.809], [9.866, 8.601, 6.219], [5.073, 6.066, 6.373], [10.054, 2.414, 5.863], [9.962, 4.563, 11.538], [4.264, 6.07, 16.68], [4.718, 1.474, 9.292], [3.208, 0.93, 9.75], [5.875, 2.416, 5.582], [7.478, 7.368, 6.41], [3.532, 6.531, 6.413], [8.811, 2.454, 8.493], [4.139, 8.293, 11.984], [6.568, 6.095, 6.947], [8.738, 3.791, 9.351], [8.0, 2.655, 14.726], [3.544, 3.971, 14.211], [2.935, 6.519, 7.933], [3.355, 4.898, 10.06], [10.207, 0.818, 5.525], [3.209, 9.513, 6.396], [1.812, 5.73, 12.034], [9.906, 8.73, 11.72], [0.571, 9.354, 12.645], [4.716, 1.044, 18.744], [9.01, 1.157, 9.413], [2.65, 5.409, 5.599], [6.499, 6.269, 8.568], [5.552, 2.316, 10.372], [4.184, 0.282, 6.021], [2.167, 3.931, 6.14], [0.944, 5.722, 9.588], [8.343, 9.506, 8.038], [10.048, 2.59, 7.473], [7.64, 6.854, 9.565], [5.773, 1.964, 13.043], [9.527, 10.202, 8.935], [7.811, 5.735, 10.729], [0.786, 3.398, 5.437], [3.352, 5.407, 11.612], [1.67, 9.075, 13.808], [9.969, 9.424, 10.26], [3.49, 8.858, 10.597], [0.46, 5.793, 11.146], [2.064, 4.099, 7.774], [3.701, 9.888, 9.392], [3.08, 8.567, 13.177], [1.741, 9.798, 5.801], [8.502, 4.265, 10.868], [8.673, 8.107, 7.243], [3.147, 9.31, 7.999], [10.19, 7.161, 11.488], [5.612, 8.919, 12.257], [7.038, 9.275, 11.542], [3.262, 2.797, 5.735], [2.335, 5.307, 8.845], [7.161, 8.254, 10.252], [7.07, 0.394, 11.341], [6.532, 1.922, 11.636], [8.42, 8.939, 12.364], [0.245, 10.005, 6.335], [4.013, 2.692, 24.673], [10.161, 0.894, 18.996], [2.235, 8.213, 20.091], [1.572, 2.691, 24.733], [6.08, 1.912, 15.017], [2.721, 4.44, 24.308], [9.221, 7.94, 22.719], [9.516, 0.743, 17.032], [0.132, 6.19, 23.209], [9.262, 9.696, 24.669], [2.954, 3.029, 19.916], [9.231, 2.777, 17.32], [0.306, 4.424, 19.249], [4.475, 7.717, 18.91], [7.898, 9.879, 20.674], [9.261, 2.695, 24.671], [6.82, 2.693, 24.726], [2.72, 0.94, 24.307], [6.501, 0.943, 22.908], [0.047, 2.626, 21.016], [7.967, 4.442, 24.3], [4.26, 4.487, 20.551], [1.571, 9.689, 24.732], [0.134, 2.692, 23.203], [9.224, 0.949, 22.715], [1.199, 2.584, 19.108], [3.926, 1.148, 20.558], [10.465, 9.679, 21.002], [1.403, 1.589, 17.206], [10.292, 6.261, 21.054], [2.72, 7.939, 24.309], [0.999, 8.022, 14.847], [5.844, 4.522, 16.899], [5.382, 6.193, 23.199], [6.496, 4.443, 22.909], [7.968, 7.942, 24.301], [2.557, 5.114, 14.922], [8.971, 1.005, 20.683], [3.973, 0.943, 22.721], [10.182, 1.066, 15.165], [6.82, 6.193, 24.724], [4.014, 9.695, 24.678], [8.968, 8.2, 20.653], [3.972, 7.946, 22.722], [1.088, 9.666, 19.105], [7.97, 0.943, 24.298], [1.249, 0.942, 22.917], [0.136, 9.69, 23.202], [2.769, 5.758, 20.241], [9.166, 4.278, 20.571], [8.003, 2.676, 20.433], [5.383, 2.692, 23.2], [5.127, 2.677, 21.139], [4.55, 9.544, 20.874], [6.816, 10.424, 14.796], [1.247, 4.443, 22.922], [1.573, 6.19, 24.74], [4.016, 6.193, 24.675], [10.261, 7.93, 19.022], [6.821, 9.693, 24.727], [5.1, 6.421, 21.049], [6.329, 2.664, 16.881], [9.218, 4.448, 22.716], [3.969, 4.446, 22.719], [9.262, 6.192, 24.68], [6.535, 6.578, 17.551], [1.249, 7.937, 22.92], [10.364, 7.691, 16.378], [5.382, 9.693, 23.203], [1.081, 6.314, 19.46], [7.386, 7.638, 19.53], [6.498, 7.944, 22.91], [2.051, 0.748, 19.957], [3.983, 7.905, 20.473], [5.865, 7.934, 15.496], [0.494, 3.506, 15.355], [3.889, 4.332, 12.682], [2.038, 4.0, 17.381], [8.991, 3.798, 15.797], [4.902, 3.793, 15.093], [8.26, 5.12, 18.843], [2.009, 10.453, 14.597], [2.699, 2.6, 14.252], [1.46, 1.607, 15.333], [7.0, 5.979, 19.583], [0.199, 9.562, 17.185], [4.353, 0.935, 15.968], [4.289, 0.056, 17.42], [7.807, 10.332, 17.191], [7.539, 4.964, 15.993], [1.346, 6.518, 17.354], [5.207, 7.4, 17.038], [2.837, 9.774, 17.789], [10.083, 5.608, 15.964], [5.537, 9.341, 17.305], [8.53, 8.32, 15.719], [5.565, 4.76, 19.015], [1.403, 4.971, 16.217], [7.634, 5.679, 21.116], [7.092, 9.26, 15.948]]}, "structure_after_r2SCAN": {"cell_angstrom": [10.5, 10.5, 30.0], "elements": "O O O O O Si Si O O O O O O O Si O O Si O O O Si Si Si Si O O Si O O O Si O Si O O O O O O O Si O O O Si O Si O O Si Si O O Si O Si O O Si Si O O O Si O Si O O Si O Si O O O O Hf Hf O Hf Hf O O O O O O O O Hf O O Hf Hf O Hf O Hf Hf O O O Hf O Hf Hf O Hf O Hf O O O O Hf O Hf Hf O Hf O Hf O Hf O O O O O O O O O O O O O O O Hf Hf Hf O O O V O O O O Ta O O O O Ta V O O V O O O V O O O O O V O V", "tags": "0001000011000001111000010111010011111001001001101011111011010011100111102112122122111112222121222111112112221121221212221112111222121122212121121111111111111111111111111111", "positions_angstrom": [[8.595, 2.858, 5.26], [7.49, 2.323, 7.571], [4.572, 2.184, 7.855], [4.458, 6.578, 11.694], [8.938, 7.068, 8.512], [7.246, 3.088, 6.162], [4.482, 1.883, 6.266], [7.182, 4.684, 6.444], [7.786, 3.055, 11.628], [5.364, 10.372, 9.014], [0.291, 10.341, 7.925], [3.583, 8.041, 5.809], [9.866, 8.601, 6.219], [5.073, 6.066, 6.373], [10.054, 2.414, 5.863], [10.03, 4.543, 11.556], [4.559, 5.87, 16.541], [4.823, 1.427, 9.25], [3.362, 0.856, 9.809], [5.875, 2.416, 5.582], [7.478, 7.368, 6.41], [3.532, 6.531, 6.413], [8.811, 2.454, 8.493], [4.307, 8.168, 11.901], [6.568, 6.095, 6.947], [8.787, 3.794, 9.349], [8.245, 2.394, 14.608], [3.806, 3.783, 14.083], [2.935, 6.519, 7.933], [3.391, 4.842, 10.002], [10.207, 0.818, 5.525], [3.209, 9.513, 6.396], [1.936, 5.639, 12.027], [10.005, 8.705, 11.708], [0.699, 9.32, 12.612], [5.03, 0.775, 18.606], [9.01, 1.156, 9.414], [2.65, 5.409, 5.599], [6.499, 6.269, 8.568], [5.711, 2.251, 10.3], [4.184, 0.282, 6.021], [2.167, 3.931, 6.14], [0.971, 5.723, 9.61], [8.343, 9.506, 8.038], [10.048, 2.59, 7.473], [7.662, 6.819, 9.56], [5.878, 1.863, 12.978], [9.527, 10.202, 8.935], [7.87, 5.712, 10.732], [0.786, 3.398, 5.437], [3.468, 5.314, 11.555], [1.826, 8.906, 13.706], [9.991, 9.411, 10.255], [3.71, 8.749, 10.509], [0.555, 5.757, 11.182], [2.064, 4.099, 7.774], [3.833, 9.837, 9.348], [3.203, 8.394, 13.05], [1.741, 9.798, 5.801], [8.574, 4.249, 10.871], [8.673, 8.107, 7.243], [3.147, 9.31, 7.999], [10.315, 7.136, 11.524], [5.735, 8.835, 12.279], [7.15, 9.213, 11.558], [3.262, 2.797, 5.735], [2.335, 5.307, 8.845], [7.223, 8.217, 10.26], [7.184, 0.321, 11.318], [6.657, 1.855, 11.579], [8.529, 8.877, 12.38], [0.245, 10.005, 6.335], [4.372, 2.408, 24.529], [10.47, 0.624, 18.87], [2.572, 7.946, 19.932], [1.931, 2.408, 24.59], [6.316, 1.686, 14.908], [3.08, 4.157, 24.164], [9.58, 7.657, 22.575], [9.824, 0.492, 16.898], [0.492, 5.906, 23.065], [9.621, 9.412, 24.525], [3.286, 2.768, 19.771], [9.491, 2.517, 17.2], [0.631, 4.166, 19.127], [4.839, 7.466, 18.773], [8.239, 9.581, 20.601], [9.62, 2.412, 24.528], [7.179, 2.409, 24.582], [3.079, 0.657, 24.163], [6.86, 0.66, 22.764], [0.378, 2.355, 20.881], [8.326, 4.159, 24.156], [4.595, 4.206, 20.404], [1.931, 9.406, 24.588], [0.494, 2.409, 23.059], [9.583, 0.665, 22.572], [1.515, 2.313, 18.993], [4.243, 0.879, 20.416], [10.802, 9.389, 20.863], [1.69, 1.324, 17.103], [10.665, 5.995, 20.921], [3.08, 7.656, 24.165], [1.193, 7.802, 14.71], [6.124, 4.305, 16.756], [5.742, 5.91, 23.055], [6.856, 4.16, 22.765], [8.327, 7.658, 24.157], [2.818, 4.914, 14.809], [9.283, 0.724, 20.549], [4.332, 0.66, 22.578], [10.473, 0.873, 15.048], [7.18, 5.91, 24.581], [4.373, 9.412, 24.535], [9.312, 7.9, 20.521], [4.331, 7.663, 22.578], [1.407, 9.408, 18.965], [8.329, 0.66, 24.155], [1.608, 0.658, 22.774], [0.495, 9.407, 23.058], [3.133, 5.528, 20.124], [9.488, 4.02, 20.433], [8.337, 2.42, 20.344], [5.742, 2.409, 23.056], [5.455, 2.398, 20.996], [4.876, 9.266, 20.741], [7.088, 10.224, 14.633], [1.606, 4.16, 22.778], [1.933, 5.907, 24.596], [4.376, 5.91, 24.532], [10.592, 7.643, 18.883], [7.181, 9.41, 24.583], [5.477, 6.15, 20.896], [6.544, 2.436, 16.765], [9.577, 4.165, 22.573], [4.329, 4.163, 22.575], [9.621, 5.908, 24.536], [6.845, 6.342, 17.409], [1.608, 7.653, 22.776], [10.623, 7.439, 16.269], [5.742, 9.41, 23.059], [1.435, 6.044, 19.317], [7.753, 7.384, 19.332], [6.858, 7.66, 22.766], [2.363, 0.486, 19.832], [4.318, 7.622, 20.33], [6.178, 7.719, 15.343], [0.772, 3.281, 15.237], [4.068, 4.2, 12.555], [2.329, 3.746, 17.248], [9.268, 3.524, 15.67], [5.161, 3.625, 14.974], [8.557, 4.841, 18.714], [2.254, 10.225, 14.544], [2.986, 2.398, 14.136], [1.765, 1.402, 15.231], [7.322, 5.741, 19.451], [0.478, 9.3, 17.07], [4.572, 0.731, 15.854], [4.581, -0.196, 17.281], [8.088, 10.121, 17.039], [7.834, 4.712, 15.868], [1.653, 6.28, 17.214], [5.524, 7.18, 16.893], [3.145, 9.496, 17.659], [10.356, 5.356, 15.879], [5.846, 9.119, 17.141], [8.821, 8.114, 15.569], [5.89, 4.511, 18.878], [1.673, 4.734, 16.103], [8.012, 5.491, 20.992], [7.388, 9.057, 15.783]]}, "run_times": ["melt and quench of 2 cells with the learned potential PET-MAD, 64 runs (172 atoms): 4,335 to 5,712 s each on 4 vCPUs (AMD EPYC).", "r²SCAN relaxation, 128 runs (172 atoms): 114 to 1,247 s each on 16 vCPUs (AMD EPYC, Intel Xeon).", "HSE06 single point, 4 runs (172 atoms): 740 to 2,369 s each on 16 vCPUs (AMD EPYC, Intel Xeon)."]}